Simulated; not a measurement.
{"formula": "Bi3Mg2Nb3O14", "space_group": "R-3m", "property": "orbital make-up of the electronic states", "method": {"name": "r²SCAN, with Löwdin's projections of the states", "program": "our DFT code", "known_error": "In our tests on 61 crystals, our DFT code and VASP agreed within 0.05 eV on a centre and 1 point on a share nine times in ten, but another choice of orbitals often changes a share by 10 to 60% of itself, and typically moves a centre by 0.1 eV, or by 0.3 for an early metal's d and 0.7 for a metal's p."}, "notes": ["Our DFT code projects the states on free atoms' orbitals, made orthogonal by Löwdin's method, and our own script averages over energy, so counts and shares are approximate.", "A shell's centre is the mean energy of the middle 80% of its filled states, over all its element's atoms, and its marks are the means around their 10% and 90% points. Its count includes its share of the bonds, so a formally empty shell has one too.", "What a shell has below the lowest energy that is counted, as in the 2s bands of N, O and F, is left out, so its count can be short.", "Energies are from the valence-band top, and states are counted down to −12 eV, or −17 for Bi 6s. A shell may have gaps between its marks, so its centre is a mean and needn't be a level. Weight in a distant band can pull a mark far out, and the centre too.", "The shares of the highest filled and the lowest empty state are means over any states that are degenerate with them. Those within 0.3 eV can differ, since a flatter band nearby can outweigh that state.", "The rest of the states lies in shells that aren't named, such as most elements' outer s, or in no orbital, as between the atoms. Most metals' empty p shells aren't projected on, so their neighbours' counts and shares take in part of that weight.", "These states are calculated without spin–orbit coupling, which would split Bi 6p.", "The remaining notes are on the crystal's structure and ground state.", "With spin–orbit coupling a gap in r²SCAN is usually too narrow, so it needn't be nearer the real one than the gap without."], "structure": {"cell": {"a": 7.447, "c": 17.601}, "sites": [["Bi", "9d", 0.5, 0, 0.5], ["Mg", "3a", 0, 0, 0], ["Mg", "3b", 0, 0, 0.5], ["Nb", "9e", 0.5, 0, 0], ["O", "6c", 0, 0, 0.1109], ["O", "18h", 0.1307, 0.8693, 0.6858], ["O", "18h", 0.1444, 0.8556, 0.4434]], "relaxed_in": "r²SCAN", "starting_structure": "a calculated one from the Materials Project"}, "values": {"filled_shells": {"Bi 6s": {"electrons_per_atom": 1.8, "centre_eV": -8.19, "lower_mark_eV": -9.6, "upper_mark_eV": -0.5}, "Bi 6p": {"electrons_per_atom": 1.2, "centre_eV": -3.78, "lower_mark_eV": -5.1, "upper_mark_eV": -2.0}, "Nb 4d": {"electrons_per_atom": 2.5, "centre_eV": -4.13, "lower_mark_eV": -5.5, "upper_mark_eV": -1.9}, "O 2p": {"electrons_per_atom": 5.0, "centre_eV": -2.54, "lower_mark_eV": -4.9, "upper_mark_eV": -0.7}}, "shares_within_0.3_eV_of_the_valence_band_top_percent": {"O 2p": 79, "Bi 6s": 16, "Nb 4d": 3, "the rest": 2}, "shares_within_0.3_eV_of_the_conduction_band_bottom_percent": {"Nb 4d": 44, "Bi 6p": 40, "O 2p": 9, "the rest": 7}, "shares_of_the_highest_filled_state_percent": {"O 2p": 80, "Bi 6s": 18, "the rest": 2}, "shares_of_the_lowest_empty_state_percent": {"Bi 6p": 55, "Nb 4d": 28, "O 2p": 7, "the rest": 10}}, "ground_state": {"method": "r²SCAN", "program": "our DFT code", "energy_above_hull_meV_per_atom": 68, "magnetic_order": "none"}, "notes_on_the_results": {"notes": ["The remaining notes are on the crystal's structure and ground state.", "Without spin–orbit coupling, a wide gap in r²SCAN of an oxide of Bi is typically within about 10% of the measured edge of absorption."]}, "run_times": {"this_property": ["Our DFT code, r²SCAN single point with density of states (22 atoms, 4×4×4 k-mesh, 9×9×9 k-mesh for the density of states): 18 s on 16 vCPUs (AMD EPYC)."]}}